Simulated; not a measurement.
{"formula": "C10H22Cl4Se2Sn", "space_group": "C2/c", "property": "electric field gradients and quadrupole couplings", "method": {"name": "r²SCAN+rVV10", "program": "dft", "known_error": "In our tests on 74 crystals, 83 quadrupole couplings of various elements lay typically 10% from the measured ones, and within 25% four times in five, though small ones can be far off."}, "notes": ["The gradients are for atoms at rest. Vzz is the tensor's principal value of largest size. A coupling is the size of eQVzz/h, for the isotope's tabulated quadrupole moment Q (Stone, IAEA, INDC(NDS)-0833, 2021). A site's number counts its element's sites in the structure's order.", "Spin–orbit coupling is left out, which can move the gradients at and beside Sn. In our tests it moved some heavy elements' by next to nothing, and Bi's in Bi₂Se₃ by over half.", "Our tests had no ²H. Where water or a CH₃, NH₃ or NH₄ group turns, a measured coupling is an average, and can be far smaller.", "The remaining notes are on the crystal's structure and ground state.", "In a crystal of molecules, the gap in r²SCAN+rVV10 was typically 35 to 45% narrower than by G₀W₀ in our tests."], "caution": "Some of these results are doubtful; see the notes after them.", "structure": {"cell": {"a": 9.131, "b": 11.59, "c": 16.874, "beta": 101.06}, "sites": [["Sn", "4e", 0, 0.0622, 0.25], ["C", "8f", 0.0345, 0.2374, 0.7945], ["C", "8f", 0.1524, 0.4019, 0.9864], ["C", "8f", 0.1816, 0.4583, 0.3767], ["C", "8f", 0.232, 0.4902, 0.4653], ["C", "8f", 0.2383, 0.1435, 0.6519], ["H", "8f", -0.0004, 0.3154, 0.822], ["H", "8f", 0.0313, 0.4111, 0.9683], ["H", "8f", 0.0627, 0.4359, 0.3654], ["H", "8f", 0.1561, 0.2349, 0.8059], ["H", "8f", 0.1472, 0.0056, 0.0214], ["H", "8f", 0.1772, 0.3842, 0.0511], ["H", "8f", 0.1864, 0.3268, 0.9552], ["H", "8f", 0.1919, 0.4668, 0.8389], ["H", "8f", 0.2124, 0.4177, 0.5036], ["H", "8f", 0.2185, 0.336, 0.285], ["H", "8f", 0.2578, 0.2793, 0.3847], ["Se", "8f", 0.0234, 0.1105, 0.6414], ["Cl", "8f", 0.0537, 0.1989, 0.1519], ["Cl", "8f", 0.2365, 0.4557, 0.6848]], "relaxed_in": "r²SCAN+rVV10", "starting_structure": "a measured one from the Crystallography Open Database"}, "values": {"sites": {"Sn": {"Vzz_1e21_V_per_m2": -1.49, "asymmetry": 0.97}, "C1": {"Vzz_1e21_V_per_m2": 2.97, "asymmetry": 0.44}, "C2": {"Vzz_1e21_V_per_m2": 0.55, "asymmetry": 0.31}, "C3": {"Vzz_1e21_V_per_m2": 1.1, "asymmetry": 0.58}, "C4": {"Vzz_1e21_V_per_m2": -0.47, "asymmetry": 0.63}, "C5": {"Vzz_1e21_V_per_m2": 3.61, "asymmetry": 0.11}, "H1": {"Vzz_1e21_V_per_m2": 2.69, "asymmetry": 0.04, "isotope": "2H", "quadrupole_coupling_size_MHz": 0.186, "highest_NQR_line_MHz": 0.141}, "H2": {"Vzz_1e21_V_per_m2": 2.78, "asymmetry": 0.02, "isotope": "2H", "quadrupole_coupling_size_MHz": 0.192, "highest_NQR_line_MHz": 0.145}, "H3": {"Vzz_1e21_V_per_m2": 2.68, "asymmetry": 0.03, "isotope": "2H", "quadrupole_coupling_size_MHz": 0.185, "highest_NQR_line_MHz": 0.14}, "H4": {"Vzz_1e21_V_per_m2": 2.67, "asymmetry": 0.04, "isotope": "2H", "quadrupole_coupling_size_MHz": 0.185, "highest_NQR_line_MHz": 0.14}, "H5": {"Vzz_1e21_V_per_m2": 2.72, "asymmetry": 0.04, "isotope": "2H", "quadrupole_coupling_size_MHz": 0.188, "highest_NQR_line_MHz": 0.143}, "H6": {"Vzz_1e21_V_per_m2": 2.82, "asymmetry": 0.02, "isotope": "2H", "quadrupole_coupling_size_MHz": 0.195, "highest_NQR_line_MHz": 0.147}, "H7": {"Vzz_1e21_V_per_m2": 2.81, "asymmetry": 0.02, "isotope": "2H", "quadrupole_coupling_size_MHz": 0.194, "highest_NQR_line_MHz": 0.146}, "H8": {"Vzz_1e21_V_per_m2": 2.71, "asymmetry": 0.04, "isotope": "2H", "quadrupole_coupling_size_MHz": 0.188, "highest_NQR_line_MHz": 0.142}, "H9": {"Vzz_1e21_V_per_m2": 2.73, "asymmetry": 0.02, "isotope": "2H", "quadrupole_coupling_size_MHz": 0.189, "highest_NQR_line_MHz": 0.143}, "H10": {"Vzz_1e21_V_per_m2": 2.75, "asymmetry": 0.04, "isotope": "2H", "quadrupole_coupling_size_MHz": 0.19, "highest_NQR_line_MHz": 0.144}, "H11": {"Vzz_1e21_V_per_m2": 2.74, "asymmetry": 0.03, "isotope": "2H", "quadrupole_coupling_size_MHz": 0.189, "highest_NQR_line_MHz": 0.144}, "Se": {"Vzz_1e21_V_per_m2": -29.4, "asymmetry": 0.84}, "Cl1": {"Vzz_1e21_V_per_m2": 18.7, "asymmetry": 0.05, "Vzz_axis": "towards a neighbouring Sn", "isotope": "35Cl", "quadrupole_coupling_size_MHz": 37.0, "highest_NQR_line_MHz": 18.5}, "Cl2": {"Vzz_1e21_V_per_m2": 17.0, "asymmetry": 0.1, "Vzz_axis": "towards a neighbouring Sn", "isotope": "35Cl", "quadrupole_coupling_size_MHz": 33.5, "highest_NQR_line_MHz": 16.8}}}, "ground_state": {"method": "r²SCAN+rVV10", "program": "dft", "energy_above_hull_meV_per_atom": 32, "magnetic_order": "none"}, "notes_on_the_results": {"notes": ["By Löwdin's projections, Cl1's p orbital along the axis of Vzz holds 1.60 electrons, and the two across it 1.94 each on average; Cl2's p orbital along the axis of Vzz holds 1.63 electrons, and the two across it 1.94 each on average. These counts move charge from anions to cations, so they compare only between sites with like neighbours, and to about 0.03 electron. In our tests such counts followed large changes of a gradient, but not always those of about 10%.", "Where the asymmetry is near 1, Vzz's sign and axis say little."]}, "run_times": {"this_property": ["r²SCAN+rVV10 single point with electric field gradients (78 atoms, 50 k-points): 15 s on 16 vCPUs (AMD EPYC).", "r²SCAN+rVV10 single point (78 atoms, 50 k-points): 27 s on 16 vCPUs (AMD EPYC).", "Together these used 11 vCPU-minutes."]}}